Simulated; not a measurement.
{"formula": "Cd4Te3S", "space_group": "Pmn2_1", "property": "point defect", "of": {"defect": "interstitial Te"}, "method": {"name": "HSE06 supercell at one k-point, with the atoms held where r²SCAN+rVV10 left them after a search in PBEsol, and corrected for its size", "program": "VASP 6.6.1, with our DFT code for the band gap and the permittivities, and pydefect 0.10.1 for the correction"}, "notes": ["Charges from +2 to −2 were calculated, in a supercell of 48 atoms whose images lie 10.7 Å apart. There, at one mean-value k-point, away from Γ, VASP relaxed 22 defect structures with PBEsol, and then, with r²SCAN+rVV10, the best at each charge that the defect held. A relaxation stops, often at its first step in the second functional, once it is predicted to gain under 4 meV more in the first or 8 meV in the second, and that gain is counted. One that runs out of steps may have up to 50 meV left. The size correction (after Kumagai and Oba) uses a static permittivity of 9.9 to 10.5 by axis.", "Each charge's spin was chosen at a k-point that splits degenerate levels, and in PBEsol unless another came close there, so a higher one may be the true one. Only its likeliest places were calculated, so a lower one may have been missed. Only the nearest neighbours are listed, so longer bonds may be left out.", "The remaining notes are on the crystal's structure and ground state.", "The gap in r²SCAN+rVV10 is typically 20 to 30% too narrow, by our tests.", "With spin–orbit coupling a gap in r²SCAN+rVV10 is usually too narrow, so it needn't be nearer the real one than the gap without."], "caution": "Some of these results are doubtful; see the notes after them.", "values": {"host_band_gap_eV": 1.64, "stable_charges": [2, 1, 0], "transition_levels": [{"charges": "+2/+1", "above_valence_band_eV": 0.17, "below_conduction_band_eV": 1.48}, {"charges": "+1/0", "above_valence_band_eV": 0.59, "below_conduction_band_eV": 1.05}]}, "structure": {"cell": {"a": 8.967, "b": 7.758, "c": 7.35}, "sites": [["Cd", "2a", 0, 0.1373, 0], ["Cd", "2a", 0, 0.8262, 0.4629], ["Cd", "4b", 0.2339, 0.6756, 0.0019], ["Te", "2a", 0, 0.1593, 0.6167], ["Te", "4b", 0.248, 0.3298, 0.1184], ["S", "2a", 0, 0.8284, 0.1166]], "relaxed_in": "r²SCAN+rVV10", "starting_structure": "a calculated one from the Alexandria database"}, "ground_state": {"method": "r²SCAN+rVV10", "program": "our DFT code", "energy_above_hull_meV_per_atom": 14, "magnetic_order": "none"}, "notes_on_the_results": {"notes": ["VASP then ran HSE06 on three of the defect's structures and on the perfect cell, with the atoms held. Those are the states that were stable in r²SCAN or might become so, and the hybrid hasn't tested any other charge. The valence-band top is the perfect cell's highest level, moved by r²SCAN's step from its k-point to the true top, and the gap of 1.6 eV is HSE06's by our DFT code. These values leave out spin–orbit coupling, which narrows the ground state's gap by 0.19 eV.", "As the Fermi level rises through the gap, the defect's charge goes from +2 to +1, then 0. (+2/+1) lies 0.17 eV above the valence-band top and 1.48 eV below the conduction-band bottom. (+1/0) lies 0.59 eV above the valence-band top and 1.05 eV below the conduction-band bottom. No negative state was found to be stable in the gap.", "Counting from the valence-band top, the study from r²SCAN+rVV10's energies, in the same gap, has (+2/+1) at 0.13 eV; (+1/0) at 0.56 eV.", "At a charge of 0, it has 3 Cd at 2.73 to 3.29 Å and 2 Te at 2.77 to 3.33 Å, and one Te atom has moved 1.3 Å away from it. At a charge of +1, with one unpaired electron and 58% of the atoms' spin on one Te, it has 2 Te at 2.73 to 3.33 Å and 2 Cd at 2.81 to 3.27 Å, and one Te atom has moved 1.2 Å away from it. At a charge of +2, it has 2 Te at 2.78 to 2.85 Å and 1 Cd at 2.88 Å, and one Cd atom has moved 1.2 Å away from it.", "That near the valence-band top, and at so high a charge, (+2/+1) may not lie in the gap at all, given the error of the correction for the cell's size.", "The remaining notes are on the crystal's structure and ground state.", "The ground state's band edges weren't searched for again with spin–orbit coupling, so its gap with that may be too wide."], "on_the_method": {"known_error": "This sort of defect wasn't checked systematically, but donors' levels deeper than 0.1 eV were 0.3 eV from measured ones on average, and anion vacancies' 0.5 eV."}}, "run_times": {"this_property": ["Our DFT code, r²SCAN single point, 2 runs (16 atoms): 22 s (3×3×3 k-mesh) and 55 s (96 k-points) on 4 vCPUs (AMD EPYC).", "Our DFT code, r²SCAN single point with band energies (16 atoms, 3×3×3 k-mesh, bands at 57 k-points): 32 s on 16 vCPUs (AMD EPYC).", "Our DFT code, r²SCAN single point with band energies (16 atoms, 3×3×3 k-mesh, bands at 4 k-points): 27 s on 4 vCPUs (AMD EPYC).", "Our DFT code, HSE06 single point (16 atoms, 36 k-points): 2.6 min on 32 vCPUs (AMD EPYC).", "Our DFT code, r²SCAN single point with band energies (16 atoms, 54 k-points, bands at 4 k-points): 31 s on 4 vCPUs (AMD EPYC).", "Our DFT code, r²SCAN DFPT Γ-point phonons, permittivity and Born charges with their ground state (16 atoms, 54 k-points, 250-point k-mesh for the density and further k-points of its own for the field's response): 7.2 min on 16 vCPUs (AMD EPYC).", "pydefect, finite-size charge corrections, 20 runs: 2 to 4 s each on 4 vCPUs, summing to 47 s.", "Its runs, timed or not, include those on the perfect crystal, and the semilocal search for the defect's structures."]}}